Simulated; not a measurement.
{"formula": "Cs2TlAgBr6", "space_group": "Fm-3m", "property": "an insulator's gap by self-consistent GW, the same whatever the starting functional", "method": {"name": "QSGW, starting from the crystal as relaxed in HSE06", "program": "VASP 6.6.1; our DFT code", "as_run": ["QSGW, by VASP on top of our DFT code's G₀W₀, on the structure that HSE06 relaxed in our DFT code, without spin–orbit coupling or phonons. Starting from HSE06, the levels and orbitals are iterated in both G and the screening."], "by_quantity": ["band gap, least direct gap: QSGW"], "in_general": "Quasiparticle self-consistent GW iterates the levels and orbitals until they reproduce themselves, so it doesn't depend on the starting functional. Its screening lacks the attraction between electrons and holes and is too weak, so its gaps were 0.55 eV wider than measured ones on average over 154 crystals (Großmann and colleagues, 2025). Spin–orbit coupling and phonons, which both narrow gaps, are left out. Our DFT code calculates the first step and VASP the further cycles. Our own scripts extrapolate the first step in plane waves and k-points, add the cycles' change, corrected for their coarse mesh, and interpolate onto denser bands."}, "notes": ["Spin–orbit coupling on Tl can narrow the gap by tenths of an eV or more where its p or d states form a band edge, above all a degenerate one."], "structure": {"cell": {"a": 11.228}, "sites": [["Cs", "8c", 0.25, 0.25, 0.25], ["Tl", "4a", 0, 0, 0], ["Ag", "4b", 0.5, 0.5, 0.5], ["Br", "24e", 0.2464, 0, 0]], "relaxed_in": "HSE06", "starting_structure": "a calculated one from the Materials Project"}, "values": {"band_gap_by_QSGW_in_eV": 1.2, "least_direct_gap_by_QSGW_in_eV": 1.2}, "notes_on_the_results": {"notes": ["QSGW, by VASP on top of our DFT code's G₀W₀, on the structure that HSE06 relaxed in our DFT code, without spin–orbit coupling or phonons. Starting from HSE06, the levels and orbitals are iterated in both G and the screening.", "Band gap by QSGW: 1.20 eV, direct, at Γ. Other k-points, in another valley or along a flat band, lie so near an edge in energy that whether the gap is direct is too close to tell. Taken at face value, the valence band is about as high at X as at Γ.", "Between the two edge states HSE06 gives a gap of 0.14 eV, one step of GW from it gives 0.75 and QSGW gives 1.20."], "on_the_method": {"caveats": ["The numerical error is about ±0.15 eV, its largest part from the cycles' basis."], "uncertainty_of_the_calculation": {"band gap": "0.15 eV"}}}, "run_times": {"this_calculation": ["Our DFT code, G₀W₀@HSE06 quasiparticle energies with their ground state, 2 runs (10 atoms, 850 bands, 100 eV screening cutoff): 13 s (1 k-point) and 44 s (16 k-points) on 4 vCPUs (AMD EPYC).", "Our DFT code, G₀W₀@HSE06 quasiparticle energies with their ground state, 4 runs (10 atoms): from 25 s (3×3×3 k-mesh, 850 bands, 100 eV screening cutoff) to 1.9 min (1 k-point, 3,449 bands, 260 eV screening cutoff) on 16 vCPUs, summing to 3.3 min.", "Our DFT code, r²SCAN single point with band energies (10 atoms, 5×5×5 k-mesh, bands at 4 k-points): 5 s on 4 vCPUs (AMD EPYC).", "Our DFT code, r²SCAN single point (10 atoms, 3×3×3 k-mesh): 4 s on 4 vCPUs (AMD EPYC)."]}}